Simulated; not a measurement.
{"formula": "Sr3WN4", "space_group": "Pmn2_1", "property": "lattice thermal conductivity", "of": {"temperature_K": 300}, "method": {"name": "harmonic phonons by finite displacements in r²SCAN", "program": "Our DFT code for the forces and phonopy 4.13 for the interpolation, with our own scripts for the force constants and sums", "known_error": "In our tests of r²SCAN, 11 of 136 crystals with a measured structure had an imaginary mode, and in 7 crystals whose lowest mode was at 20i to 73i cm⁻¹, VASP's lay within 9 cm⁻¹ of it."}, "notes": ["Wavevectors q are in the reciprocal axes of the conventional cell.", "The values leave out spin–orbit coupling.", "The remaining notes are on the crystal's structure and ground state.", "The gap in r²SCAN is typically 20 to 30% too narrow, by our tests."], "caution": "The crystal's structure or ground state is in some doubt; see the notes after the results.", "structure": {"cell": {"a": 7.922, "b": 6.885, "c": 5.69}, "sites": [["Sr", "2a", 0, 0.1437, 0], ["Sr", "4b", 0.2433, 0.3255, 0.4989], ["W", "2a", 0, 0.821, 0.4662], ["N", "2a", 0, 0.0878, 0.5459], ["N", "2a", 0, 0.8161, 0.142], ["N", "4b", 0.2023, 0.692, 0.5525]], "relaxed_in": "r²SCAN", "starting_structure": "a calculated one from the Open Quantum Materials Database"}, "values": {"conductivity_W_per_m_K": null}, "ground_state": {"method": "r²SCAN", "program": "our DFT code", "energy_above_hull_meV_per_atom": 49, "magnetic_order": "none"}, "notes_on_the_results": {"notes": ["No conductivity was calculated, since the Boltzmann equation needs every phonon to be real.", "There are imaginary modes at 1 of the 8 wavevectors that were calculated. The lowest calculated mode is 22i cm⁻¹ at q = (0, 1/2, 0). It has 83% of its kinetic energy on Sr and 16% on N. So the crystal would probably distort at 0 K, unless zero-point motion prevents it. Heat can make such a structure stable, which harmonic phonons can't show.", "The remaining notes are on the crystal's structure and ground state.", "The crystal lies 49 meV per atom above another structure of this formula, one built by analogy with a form of Sr₃MoN₄, in space group C2/c."]}, "run_times": {"this_property": ["Our DFT code, r²SCAN single point (16 atoms, 96 k-points): 24 s on 4 vCPUs (AMD EPYC).", "Our DFT code, r²SCAN single point, 118 runs: from 13 s (16 atoms, 96 k-points) to 39 s (32 atoms, 48 k-points) on 16 vCPUs (AMD EPYC), summing to 49 min.", "Our DFT code, r²SCAN DFPT permittivity and Born charges with their ground state (16 atoms, 48 k-points, further k-points of its own for the field's response): 66 s on 4 vCPUs (Intel Xeon).", "phonopy, phonon spectrum and thermal properties from given force constants (16 atoms): 6 s on 4 vCPUs (Intel Xeon).", "phonopy, phonon density of states from given force constants (16 atoms): 2 s on 4 vCPUs (Intel Xeon).", "Together these used 13 vCPU-hours."]}}